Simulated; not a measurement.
{"formula": "Na4UO2(CO3)3", "space_group": "Cc", "property": "electric field gradients and quadrupole couplings", "method": {"name": "r²SCAN", "program": "dft", "known_error": "In our tests on 74 crystals, 83 quadrupole couplings of various elements lay typically 10% from the measured ones, and within 25% four times in five, though small ones can be far off."}, "notes": ["The gradients are for atoms at rest. Vzz is the tensor's principal value of largest size. A coupling is the size of eQVzz/h, for the isotope's tabulated quadrupole moment Q (Stone, IAEA, INDC(NDS)-0833, 2021). A site's number counts its element's sites in the structure's order. The gradients are calculated with harder PAW data than usual, which can change the gradients at elements other than U by about a tenth.", "Spin–orbit coupling is left out, which can move the gradients at and beside U. In our tests it moved some heavy elements' by next to nothing, and Bi's in Bi₂Se₃ by over half.", "The remaining notes are on the crystal's structure and ground state.", "Where empty 5f levels set the gap, that in r²SCAN can be far narrower than a hybrid functional's, and we haven't tested it against measurement.", "With spin–orbit coupling a gap in r²SCAN is usually too narrow, so it needn't be nearer the real one than the gap without."], "caution": "Some of these results are doubtful; see the notes after them.", "values": {"sites": {"Na1": {"Vzz_1e21_V_per_m2": -1.15, "asymmetry": 0.54, "isotope": "23Na", "quadrupole_coupling_size_MHz": 2.89, "highest_NQR_line_MHz": 1.51}, "Na2": {"Vzz_1e21_V_per_m2": 1.47, "asymmetry": 0.68, "isotope": "23Na", "quadrupole_coupling_size_MHz": 3.69, "highest_NQR_line_MHz": 1.99}, "Na3": {"Vzz_1e21_V_per_m2": -1.34, "asymmetry": 0.97, "isotope": "23Na", "quadrupole_coupling_size_MHz": 3.37, "highest_NQR_line_MHz": 1.93}, "Na4": {"Vzz_1e21_V_per_m2": 1.09, "asymmetry": 0.82, "isotope": "23Na", "quadrupole_coupling_size_MHz": 2.75, "highest_NQR_line_MHz": 1.52}, "U": {"Vzz_1e21_V_per_m2": 93.1, "asymmetry": 0.01, "Vzz_axis": "towards a neighbouring O"}, "C1": {"Vzz_1e21_V_per_m2": 3.93, "asymmetry": 0.38}, "C2": {"Vzz_1e21_V_per_m2": 3.95, "asymmetry": 0.36}, "C3": {"Vzz_1e21_V_per_m2": 3.93, "asymmetry": 0.37}, "O1": {"Vzz_1e21_V_per_m2": 10.5, "asymmetry": 0.49, "isotope": "17O", "quadrupole_coupling_size_MHz": 6.47, "highest_NQR_line_MHz": 1.86}, "O2": {"Vzz_1e21_V_per_m2": 10.5, "asymmetry": 0.55, "isotope": "17O", "quadrupole_coupling_size_MHz": 6.51, "highest_NQR_line_MHz": 1.85}, "O3": {"Vzz_1e21_V_per_m2": -11.7, "asymmetry": 0.81, "isotope": "17O", "quadrupole_coupling_size_MHz": 7.25, "highest_NQR_line_MHz": 1.98}, "O4": {"Vzz_1e21_V_per_m2": 10.3, "asymmetry": 0.48, "isotope": "17O", "quadrupole_coupling_size_MHz": 6.37, "highest_NQR_line_MHz": 1.83}, "O5": {"Vzz_1e21_V_per_m2": 10.6, "asymmetry": 0.53, "isotope": "17O", "quadrupole_coupling_size_MHz": 6.55, "highest_NQR_line_MHz": 1.87}, "O6": {"Vzz_1e21_V_per_m2": 10.3, "asymmetry": 0.46, "isotope": "17O", "quadrupole_coupling_size_MHz": 6.38, "highest_NQR_line_MHz": 1.84}, "O7": {"Vzz_1e21_V_per_m2": -11.6, "asymmetry": 0.83, "isotope": "17O", "quadrupole_coupling_size_MHz": 7.19, "highest_NQR_line_MHz": 1.96}, "O8": {"Vzz_1e21_V_per_m2": -11.7, "asymmetry": 0.83, "isotope": "17O", "quadrupole_coupling_size_MHz": 7.21, "highest_NQR_line_MHz": 1.96}, "O9": {"Vzz_1e21_V_per_m2": 10.3, "asymmetry": 0.47, "isotope": "17O", "quadrupole_coupling_size_MHz": 6.4, "highest_NQR_line_MHz": 1.85}, "O10": {"Vzz_1e21_V_per_m2": 1.41, "asymmetry": 0.34, "isotope": "17O", "quadrupole_coupling_size_MHz": 0.874, "highest_NQR_line_MHz": 0.257}, "O11": {"Vzz_1e21_V_per_m2": 1.44, "asymmetry": 0.27, "isotope": "17O", "quadrupole_coupling_size_MHz": 0.89, "highest_NQR_line_MHz": 0.263}}}, "structure": {"cell": {"a": 9.26, "b": 16.042, "c": 6.42, "beta": 92.13}, "sites": [["Na", "4a", 0, 0.0039, 0], ["Na", "4a", 0.0886, 0.2186, 0.7919], ["Na", "4a", 0.1312, 0.4364, 0.7944], ["Na", "4a", 0.285, 0.1518, 0.2121], ["U", "4a", 0.0022, 0.3338, 0.2567], ["C", "4a", 0.2942, 0.036, 0.7953], ["C", "4a", 0.3011, 0.3729, 0.2201], ["C", "4a", 0.41, 0.3357, 0.7376], ["O", "4a", 0.0418, 0.1878, 0.2004], ["O", "4a", 0.1981, 0.4283, 0.1948], ["O", "4a", 0.2, 0.0199, 0.2931], ["O", "4a", 0.2548, 0.2973, 0.243], ["O", "4a", 0.2646, 0.1145, 0.8297], ["O", "4a", 0.3239, 0.2748, 0.7812], ["O", "4a", 0.3717, 0.4105, 0.7323], ["O", "4a", 0.4323, 0.3918, 0.2236], ["O", "4a", 0.4293, 0.0218, 0.7613], ["O", "4a", 0.4738, 0.1639, 0.473], ["O", "4a", 0.5304, 0.1679, 0.0407]], "relaxed_in": "r²SCAN", "starting_structure": "a measured one from the Crystallography Open Database"}, "ground_state": {"method": "r²SCAN", "program": "dft", "energy_above_hull_meV_per_atom": 0, "magnetic_order": "none"}, "notes_on_the_results": {"notes": ["Among the atoms of U, Vzz lies along 2 different directions.", "Where the asymmetry is near 1, Vzz's sign and axis say little."]}, "run_times": {"this_property": ["r²SCAN single point with electric field gradients (38 atoms, 80 k-points, 800 eV cutoff): 78 s on 16 vCPUs (AMD EPYC)."]}}